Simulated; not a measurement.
{"formula": "CuRh(SO4)2", "space_group": "C2/m", "property": "electric field gradients and quadrupole couplings", "method": {"name": "r²SCAN", "program": "dft", "known_error": "In our tests on 74 crystals, none a known magnet or with a U, 83 quadrupole couplings lay typically 10% from the measured ones, but small ones can be far off, and in four salts with nearly degenerate d orbitals Fe's Mössbauer splittings were mostly 1.6 to 3 times too large."}, "notes": ["The gradients are for atoms at rest. Vzz is the tensor's principal value of largest size. A coupling is the size of eQVzz/h, for the isotope's tabulated quadrupole moment Q (Stone, IAEA, INDC(NDS)-0833, 2021). A site's number counts its element's sites in the structure's order.", "The gradients are those of the magnetic state, whose order, uneven filling of the orbitals or slight distortion can give a site a gradient or an asymmetry that the structure's symmetry forbids. Where it makes a site's atoms differ, the largest is given. An NQR line leaves out the hyperfine field of that order, which would split it.", "The remaining notes are on the crystal's structure and ground state.", "r²SCAN binds monovalent Cu in oxides too weakly against divalent Cu and the metal, by about 0.1 eV for each Cu atom in our test against measurement. So it makes Cu₂O unstable against CuO and Cu, though the real one is stable.", "Without a U, r²SCAN can turn an insulating oxide or halide with moments into a metal.", "r²SCAN can give a metal moments that are too large, or that the real one lacks, and can choose the wrong order."], "caution": "Some of these results are doubtful; see the notes after them.", "values": {"sites": {"Cu": {"Vzz_1e21_V_per_m2": 3.96, "asymmetry": 0.49, "Vzz_axis": "towards a neighbouring O", "isotope": "63Cu", "quadrupole_coupling_size_MHz": 21.1, "highest_NQR_line_MHz": 11.0}, "Rh": {"Vzz_1e21_V_per_m2": 4.0, "asymmetry": 0.39}, "S": {"Vzz_1e21_V_per_m2": -1.19, "asymmetry": 0.14, "isotope": "33S", "quadrupole_coupling_size_MHz": 1.99, "highest_NQR_line_MHz": 0.998}, "O1": {"Vzz_1e21_V_per_m2": 14.2, "asymmetry": 0.32, "isotope": "17O", "quadrupole_coupling_size_MHz": 8.79, "highest_NQR_line_MHz": 2.59}, "O2": {"Vzz_1e21_V_per_m2": 15.0, "asymmetry": 0.51, "isotope": "17O", "quadrupole_coupling_size_MHz": 9.28, "highest_NQR_line_MHz": 2.66}, "O3": {"Vzz_1e21_V_per_m2": 14.7, "asymmetry": 0.6, "isotope": "17O", "quadrupole_coupling_size_MHz": 9.11, "highest_NQR_line_MHz": 2.57}}}, "structure": {"cell": {"a": 7.917, "b": 5.244, "c": 6.67, "beta": 92.64}, "sites": [["Cu", "2a", 0, 0, 0], ["Rh", "2c", 0, 0, 0.5], ["S", "4i", 0.3461, 0, 0.2664], ["O", "4i", 0.241, 0, 0.0817], ["O", "4i", 0.2524, 0, 0.4526], ["O", "8j", 0.0417, 0.268, 0.7323]], "relaxed_in": "r²SCAN", "starting_structure": "a calculated one, made by putting other elements into a structure from the Materials Project or the Crystallography Open Database and relaxing it with the learned potential PET-OMat"}, "ground_state": {"method": "r²SCAN", "program": "dft", "energy_above_hull_meV_per_atom": 40, "magnetic_order": "ferrimagnetic", "kind_of_order_is_decided_in_this_method": false}, "notes_on_the_results": {"notes": ["By Löwdin's projections, Cu's d orbitals hold 9.60 electrons, and dxy + dx²−y² − (dxz + dyz)/2 − dz² is +0.32, with z along the axis of Vzz. These counts move charge from anions to cations, so they compare only between sites with like neighbours, and to about 0.03 electron. A positive imbalance makes Vzz more positive, but uneven p orbitals, which aren't counted, often outweigh it.", "At Rh, S, O1, O2 and O3, a coarser mesh of k-points may change the gradient by up to a quarter, or by 0.04 × 10²¹ V/m² where it is small."]}, "run_times": {"this_property": ["r²SCAN single point with electric field gradients, 2 runs (12 atoms, spin-polarised): 41 s (726 k-points) and 58 s (1,344 k-points) on 16 vCPUs (AMD EPYC).", "r²SCAN single point (12 atoms, 756 k-points, spin-polarised): 52 s on 16 vCPUs (AMD EPYC).", "Together these used 40 vCPU-minutes."]}}